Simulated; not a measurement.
{"formula": "U2(C2O4)F6·2H2O", "space_group": "C2/c", "property": "relaxed structure and formation energy", "method": {"name": "r²SCAN+U (U = 1 eV on uranium)", "program": "dft", "known_error": "On oxides and halides of Ce and uranium in our tests, it missed measured formation enthalpies by 0.04 eV per atom on average."}, "notes": ["The values with spin–orbit coupling rest on a further run, with no atom moved and the spins started along c. All the others leave it out.", "The hull is built from a list of measured and predicted phases of these elements, in the same method. Most of those were relaxed by a learned potential and then loosely by DFT, which in a few left the potential's cell as it was.", "The formula unit of a net moment is UH₂CO₃F₃.", "The energies of the metals with a U, and of O₂, F₂ and Cl₂, each have a shift that is fitted to measured formation enthalpies.", "In our tests on fluorides of Cr and Co, the method favoured the metal's higher valence by about 0.2 eV per metal atom, which bears on the energy above the hull.", "The formation energy leaves out zero-point energy, which matters with so much hydrogen.", "A label such as H1 counts that element's sites, in the structure's order.", "Our list of phases has no other structure of this formula, so none was compared.", "The moments on uranium are the spins alone, without the orbital moment, which opposes the spin and is usually as large or larger. The real moments on uranium, and their order, may be quite different, or they may vanish.", "Uranium has no stable isotope, so this crystal is radioactive.", "The formation energy isn't corrected for spin–orbit coupling.", "In our tests on UO₂, CeO₂ and CeF₃, the gap in r²SCAN+U was about 1 to 3 eV too narrow (against the measured gaps in Chen and Kaltsoyannis, J. Phys. Chem. C 126, 11426, 2022; Lukens et al., Chemical Science, 2023; and Itoh et al., Journal of Luminescence, 2009).", "With spin–orbit coupling a gap in r²SCAN+U is usually too narrow, so it needn't be nearer the real one than the gap without.", "r²SCAN+U can choose the wrong magnetic order, or give one to a crystal that really has none."], "caution": "Some of these results are doubtful; see the notes after them.", "values": {"formation_energy_eV_per_atom": -2.442, "energy_above_hull_meV_per_atom": 4, "band_gap_eV": 1.93, "gap_is_direct": true, "least_direct_gap_eV": 1.93, "density_g_per_cm3": 5.25, "volume_Å3_per_atom": 11.29, "magnetic_order": "antiferromagnetic", "kind_of_order_is_decided_in_this_method": false, "net_moment_μB_per_formula_unit": 0.0, "band_gap_with_spin_orbit_eV": 1.76, "dimensions_of_bonding": 3, "is_polar": false, "nearest_neighbours_Å": {"H–O": 0.98, "C–O": 1.24, "H–F": 1.72, "U–F": 2.27}, "neighbours": {"U": "6 F at 2.27 to 2.46 Å and 3 O (2 at 2.45 and 1 at 2.46 Å)", "H1": "1 O at 0.98 Å, facing 1 O at 1.91 Å (O–H···O 162°)", "H2": "1 O at 0.98 Å, facing 1 F at 1.72 Å (O–H···F 162°)", "C": "2 O at 1.24 and 1.26 Å (126° apart) and 1 C at 1.54 Å", "O1 and O2": "1 C at 1.24 to 1.26 Å and 1 U at 2.45 to 2.46 Å", "O3": "2 H at 0.98 Å (106° apart) and 1 U at 2.45 Å", "F1 and F3": "2 U at 2.27 to 2.34 Å (149 to 158° apart)", "F2": "1 H at 1.72 Å (bonded to another atom) and 2 U at 2.27 and 2.46 Å (U–F–U 116°)"}, "lowest_mixture_of_other_formulas": [{"formula": "U3F12·H2O", "space_group": "Cm", "share_of_atoms": 0.436, "formation_energy_eV_per_atom": -3.54, "structure_is_from": "the Materials Project"}, {"formula": "H2O", "space_group": "Cmc2_1", "share_of_atoms": 0.227, "formation_energy_eV_per_atom": -1.094, "structure_is_from": "the Materials Project"}, {"formula": "CO2", "space_group": "Pa-3", "share_of_atoms": 0.204, "formation_energy_eV_per_atom": -1.463, "structure_is_from": "the Materials Project"}, {"formula": "U3O7F", "space_group": "Amm2", "share_of_atoms": 0.1, "formation_energy_eV_per_atom": -3.533, "structure_is_by_analogy": true}, {"formula": "C", "share_of_atoms": 0.032}], "energy_above_that_mixture_meV_per_atom": 4}, "measured": ["Measured at an unlisted temperature: a = 17.246 Å, b = 6.088 Å, c = 8.589 Å and β = 95.42° (Wang et al., Inorganic Chemistry, 2006; COD 4300719). The relaxed volume is 0.6% larger. In the measured cell, the relaxed fractional coordinates put every atom but H within 0.08 Å of its measured place, and every H within 0.24 Å. A measured place of H is often rough, above all where it was found with X-rays, which hardly see H and put it too near the atom that it is bonded to.", "Measured: volume 11.22 Å³/atom (293 K, diffraction)."], "structure": {"cell": {"a": 17.409, "b": 6.053, "c": 8.625, "beta": 96.3}, "sites": [["U", "8f", 0.173, 0.1159, 0.1285], ["H", "8f", 0.0862, 0.4492, 0.6907], ["H", "8f", 0.1343, 0.4784, 0.3448], ["C", "8f", 0.0038, 0.114, 0.5401], ["O", "8f", 0.0522, 0.2419, 0.9826], ["O", "8f", 0.0666, 0.152, 0.6233], ["O", "8f", 0.1085, 0.4217, 0.2467], ["F", "8f", 0.1557, 0.0473, 0.39], ["F", "8f", 0.2023, 0.4079, 0.9805], ["F", "8f", 0.2327, 0.205, 0.7092]], "relaxed_in": "r²SCAN+U (U = 1 eV on uranium)", "before_relaxation": {"source": "a measured one from the Crystallography Open Database", "space_group": "C2/c", "cell": {"a": 17.246, "b": 6.088, "c": 8.589, "beta": 95.42}, "sites": [["U", "8f", 0.1725, 0.1149, 0.1322], ["H", "8f", 0.0834, 0.4865, 0.6969], ["H", "8f", 0.133, 0.4709, 0.3239], ["C", "8f", 0.0045, 0.1133, 0.5416], ["O", "8f", 0.0516, 0.2455, 0.9872], ["O", "8f", 0.0658, 0.1466, 0.6304], ["O", "8f", 0.1058, 0.4205, 0.2505], ["F", "8f", 0.1548, 0.0466, 0.3896], ["F", "8f", 0.2028, 0.4066, 0.9793], ["F", "8f", 0.2336, 0.2034, 0.7093]]}}, "notes_on_the_results": {"notes": ["DFT reaches this structure both by itself and after a learned potential has taken the relaxation's first steps. No distortion of lower symmetry was looked for, except any that an order of spins or orbitals brings, so the crystal may be unstable against one.", "The lowest orders that were compared lie within 1 meV per magnetic atom of each other, so in this method the crystal would order only below about 10 K, if at all, unless other pairs of spins couple more strongly.", "Through its 3 O and 6 F, U shares an edge with 1 U, and corners with 4 U. That count leaves out C.", "The formation energy is relative to uranium's fitted energy, H₂ molecules, graphite, O₂'s fitted energy and F₂'s fitted energy.", "The relaxed crystal is itself among the listed phases, one from the Materials Project, and the Materials Project or the COD lists a sample in its space group.", "The magnetic order is undecided, since the lowest states are too close to rank with confidence.", "The gap depends on the order: in r²SCAN+U and on the same k-points, another state, with a net moment of 1.0 μB per formula unit, has a gap that is 0.14 eV narrower.", "Occupations of the f shells' natural orbitals, out of 1 for each spin, with U = 1 eV on uranium: U, majority 0.99 × 2, 0.07, 0.06 × 2, 0.05 × 2 and minority 0.06 × 2, 0.05 × 2, 0.04, 0.02 × 2. These 5f orbitals are found without spin–orbit coupling, which would mix them, so the real states are combinations of them.", "The electrons with a U may settle in several states, and this is the lowest that a search found in this cell.", "The band gap is direct, at the zone-boundary point k = (1, 0, 0). Here k is in the reciprocal axes of the conventional cell."]}, "run_times": {"relaxation_and_ground_state": ["The learned potential PET-OMat, first guess at the structure, which DFT may not use (40 atoms): 17 s on 4 vCPUs (AMD EPYC).", "r²SCAN+U single point, 20 runs (spin-polarised): from 19 s (40 atoms, 15 k-points, light settings) to 4.7 min (40 atoms, 100 k-points) on 16 vCPUs (AMD EPYC), summing to 22 min.", "r²SCAN+U single point (40 atoms, 24 k-points, light settings): 42 s on 4 vCPUs (AMD EPYC).", "r²SCAN+U search for the lowest filling of the orbitals, 3 runs (40 atoms, 6 k-points, spin-polarised, light settings): 48 to 55 s each on 4 vCPUs (AMD EPYC), summing to 2.6 min.", "r²SCAN+U relaxation, 2 runs (40 atoms, spin-polarised): 3.0 min (15 k-points, 11 steps) and 5.4 min (24 k-points, 10 steps) on 16 vCPUs (AMD EPYC).", "r²SCAN+U single point with band energies, 3 runs (40 atoms, spin-polarised): from 51 s (15 k-points, bands at 12 k-points) to 2.7 min (100 k-points, bands at 31 k-points) on 16 vCPUs (AMD EPYC), summing to 6.2 min.", "r²SCAN+U+SOC single point with band energies (40 atoms, 15 k-points, bands at 12 k-points): 4.8 min on 16 vCPUs (AMD EPYC).", "r²SCAN+U+SOC single point with band energies (40 atoms, 15 k-points, with a search for the band edges over many further k-points): 37 min on 32 vCPUs (AMD EPYC).", "Together these used 31 vCPU-hours."]}}